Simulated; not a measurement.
{"formula": "CrPd4CuGa2", "space_group": "P4/mmm", "property": "magnetic ground state among collinear orders", "method": {"name": "r²SCAN", "program": "dft", "known_error": "On metals of V to Ni other than oxides and halides in our tests, it told rightly whether a magnet has a net moment or is an antiferromagnet in 82 of 96, made strong magnets' net moments 14% too large on average, and gave moments to 13 of 22 that have no magnetic order. Its competing phases and elements may have used any of our builds. Put on one zero, their energies agreed within 0.13 meV per atom in nine of ten, but about one magnetic run in fifty ended in another state."}, "notes": ["The moments are spins alone, and a site's is that within a sphere whose radius is about 0.4 of its atom's shortest bond.", "A label such as Ga1 counts that element's sites, in the structure's order.", "The polarisation is averaged over about 0.1 eV.", "Moments that are too large can reverse the polarisation's sign, as they do in iron.", "r²SCAN puts the magnetic metals Cr, Fe and Co too low in energy beside many of their compounds, so one that has been made can seem unstable, most of all where that element is among its competing phases.", "In our tests r²SCAN made most magnetic metals' net moments too large, a few by over half. A weak moment can be several times too large, and even a large one may not be real."], "caution": "Some of these results are doubtful; see the notes after them.", "structure": {"cell": {"a": 4.037, "c": 6.961}, "sites": [["Cr", "1a", 0, 0, 0], ["Pd", "4i", 0, 0.5, 0.2586], ["Cu", "1d", 0.5, 0.5, 0.5], ["Ga", "1b", 0, 0, 0.5], ["Ga", "1c", 0.5, 0.5, 0]], "relaxed_in": "r²SCAN", "starting_structure": "a calculated one from the Open Quantum Materials Database"}, "values": {"magnetic_order": "ferromagnetic", "kind_of_order_is_decided_in_this_method": true, "net_moment_μB_per_formula_unit": 4.52, "magnetisation_T": 0.46, "site_moments_μB": {"Cr": 3.61, "Pd": 0.12, "Cu": 0.07, "Ga1": 0.03, "Ga2": -0.03}, "spin_polarisation_at_fermi_level_percent": 2, "list_of_orders": [{"order": "parallel spins", "energy_meV_per_magnetic_atom": 0}, {"order": "spins opposed in half of the Cr–Cr pairs at 4.03 Å and none at 6.98 Å", "energy_meV_per_magnetic_atom": 1.1}, {"order": "spins opposed in all of the Cr–Cr pairs at 4.03 Å and none at 6.98 Å", "energy_meV_per_magnetic_atom": 27}, {"order": "spins opposed in 1/4 of the Cr–Cr pairs at 4.03 Å and none at 6.98 Å", "energy_meV_per_magnetic_atom": 28}]}, "ground_state": {"method": "r²SCAN", "program": "dft", "energy_above_hull_meV_per_atom": 38}, "notes_on_the_results": {"notes": ["By their coarse meshes of k-points, the list's energies can be several meV off.", "This is the lowest state found from 11 collinear starts. The list's distances and energies, per Cr, are from rougher runs with fewer k-points, on the structure relaxed from parallel spins. With the two compared states relaxed and with the full k-points, the best other state lies 13.0 meV per Cr higher. The list leaves out further states, from +33 up."]}}